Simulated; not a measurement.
{"formula": "Rb2TeCl6", "space_group": "Fm-3m", "property": "spin–orbit splittings at the band edges", "method": {"name": "r²SCAN with spin–orbit coupling", "program": "dft", "known_error": "In our tests on 11 semiconductors with no atom heavier than tellurium, r²SCAN's split-off energies were typically 5% under the measured ones (in Carrier and Wei, arXiv:cond-mat/0403409), while its gaps are usually too narrow, and its spin splittings have had only one test against measurement (Sakano et al., arXiv:1205.3005)."}, "notes": ["The bands, and so the gap, were made self-consistent with spin–orbit coupling, with no atom moved.", "The crystal has an inversion, which with time reversal keeps every level twofold, so no band's spins are split.", "The remaining notes are on the crystal's structure and ground state.", "The gap of a halide in r²SCAN+rVV10 is typically 25 to 35% too narrow, by our tests.", "With spin–orbit coupling a gap in r²SCAN+rVV10 is usually too narrow, so it needn't be nearer the real one than the gap without."], "caution": "The crystal's structure or ground state is in some doubt; see the notes after the results.", "structure": {"cell": {"a": 10.145}, "sites": [["Rb", "8c", 0.25, 0.25, 0.25], ["Te", "4a", 0, 0, 0], ["Cl", "24e", 0.2507, 0, 0]], "relaxed_in": "r²SCAN+rVV10", "starting_structure": "a measured one from the Crystallography Open Database"}, "values": {"r²SCAN_gap_without_the_coupling_eV": 2.67, "r²SCAN_gap_with_the_coupling_eV": 2.56, "valence_top_at": "W", "conduction_bottom_at": "L", "valence_spin_splitting_meV": 0, "valence_spin_splitting_coefficient_α_eV_Å": 0, "conduction_spin_splitting_meV": 0, "conduction_spin_splitting_coefficient_α_eV_Å": 0}, "measured": ["Measured: optical gap 2.38 eV (300 K, diffuse reflectance)."], "ground_state": {"method": "r²SCAN+rVV10", "program": "dft", "energy_above_hull_meV_per_atom": 0, "magnetic_order": "none"}, "notes_on_the_results": {"notes": ["Without the coupling, the conduction edge at L has three levels within 1.12 eV. With it, the second pair of levels there lies 1.09 eV higher than the first, and the third 1.44 eV higher. The closest fit to one threefold level has a split-off energy of 657 meV. That doesn't count as a value, since levels so far apart may be unrelated, and fit by chance.", "Without the coupling, the valence edge isn't a threefold level that lies clear of the other bands, so it gets no split-off energy.", "The remaining notes are on the crystal's structure and ground state.", "Only estimates put some other structures of this formula higher, so one may still be lower. They rest on stored DFT results in the DFT code's r²SCAN, shifted by a fit to the scale of the DFT code's r²SCAN+rVV10. Only the shift depends on structures that a learned potential relaxed."]}, "run_times": {"this_property": ["r²SCAN single point, 2 runs (9 atoms): 5 s (4×4×4 k-mesh) and 7 s (6×6×6 k-mesh) on 4 vCPUs (AMD EPYC).", "r²SCAN single point with band energies, 2 runs (9 atoms, 4×4×4 k-mesh): 6 s (bands at 13 k-points) and 9 s (bands at 21 k-points) on 4 vCPUs (AMD EPYC).", "r²SCAN+SOC single point with band energies (9 atoms, 4×4×4 k-mesh, with a search for the band edges over many further k-points): 6 s on 16 vCPUs (AMD EPYC).", "Together these used 3.4 vCPU-minutes."]}}